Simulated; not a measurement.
{"formula": "Cs3ZnMn2Cl9", "space_group": "R3m", "property": "effective masses", "method": {"name": "r²SCAN+U+rVV10 without spin–orbit coupling or phonons, as the bare bands' conductivity masses, averaged over each edge's carriers at 300 K", "program": "The DFT code and BoltzTraP2 26.3.1"}, "notes": ["A carrier's mass is the harmonic mean over directions.", "The distance to the next band is the least at one k-point, among the states within 0.1 eV of the edge.", "The masses are averaged over magnetic domains.", "The moments are held in their order, which a real crystal may have lost at 300 K. Another order, even of nearly the same energy, can halve or double a heavy mass.", "Values are capped at 50 mₑ. A heavier mass is only rough, and the interpolation's noise can make it far too light.", "These masses can depend strongly on the U, and with the same U two codes differed by a quarter in one of our tests. Real carriers in such a crystal may hop as small polarons, which are left out.", "The remaining notes are on the crystal's structure and ground state.", "In our tests on five chlorides and bromides, the gap in r²SCAN with a U was up to 1.5 eV too narrow.", "r²SCAN+U+rVV10 can choose the wrong magnetic order, or give one to a crystal that really has none."], "caution": "Some of these results are doubtful; see the notes after them.", "structure": {"cell": {"a": 7.188, "c": 26.944}, "sites": [["Cs", "3a", 0, 0, 0], ["Cs", "3a", 0, 0, 0.2206], ["Cs", "3a", 0, 0, 0.4405], ["Zn", "3a", 0, 0, 0.6056], ["Mn", "3a", 0, 0, 0.7205], ["Mn", "3a", 0, 0, 0.8368], ["Cl", "9b", 0.1604, 0.8396, 0.7778], ["Cl", "9b", 0.1636, 0.8364, 0.5545], ["Cl", "9b", 0.1752, 0.8248, 0.3283]], "relaxed_in": "r²SCAN+U+rVV10 (U = 1.7 eV on Mn)", "starting_structure": "a calculated one, made by putting other elements into a structure from the Materials Project or the Crystallography Open Database and relaxing it with the learned potential PET-OMat"}, "values": {"electron_mass_mₑ": 0.79, "electron_masses_by_direction_mₑ": {"in the ab plane": 0.62, "along c": 1.9}, "electron_density_of_states_mass_mₑ": 0.8, "effective_density_of_conduction_states_at_300_K_per_cm3": 1.8e+19, "distance_to_the_next_conduction_band_of_its_spin_eV": 0.55, "hole_mass_mₑ": 5.8, "hole_masses_by_direction_mₑ": {"in the ab plane": 3.9, "along c": "over 50"}, "hole_density_of_states_mass_mₑ": 6.8, "effective_density_of_valence_states_at_300_K_per_cm3": 4.5e+20, "distance_to_the_next_valence_band_of_its_spin_eV": 0.01}, "ground_state": {"method": "r²SCAN+U+rVV10", "program": "dft", "energy_above_hull_meV_per_atom": 8, "magnetic_order": "antiferromagnetic"}, "notes_on_the_results": {"notes": ["Holes: 3.92 mₑ in the ab plane and 150 along c, with a harmonic mean of 5.80. Their density-of-states mass, with all bands and valleys, is 6.83 mₑ. At the edge's own wavevector, the next band of its spin lies 0.12 eV lower. Among the states within 0.1 eV of the edge, that vertical distance falls to about 0.01 eV.", "The magnetic cell is twice as large as the crystal's primitive cell. That folds the bands, so the next band can be the same one, brought from another wavevector."], "on_the_method": {"known_error": "We have no test on magnets or on bands as narrow as its holes', whose masses depend strongly on the functional and the U, and whose real carriers often hop as small polarons."}}, "run_times": {"this_property": ["r²SCAN+U+rVV10 single point with band energies, 5 runs (30 atoms, 64 k-points, spin-polarised): from 96 s (bands at 23 k-points) to 23 min (bands at 196 k-points) on 16 vCPUs (Intel Xeon), summing to 64 min.", "BoltzTraP2, band interpolation and Boltzmann transport (30 atoms, 10 bands, 301 irreducible k-points): 3 s on 4 vCPUs (AMD EPYC).", "Together these used 17 vCPU-hours."]}}